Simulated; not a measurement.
{"material": "amorphous La₃₉Ti₃₇Si₂₄ oxide", "nominal_atomic_percent": {"La": 13.9, "O": 64.35, "Si": 8.56, "Ti": 13.19}, "how_its_cells_were_made": "The learned potential PET-MAD-S 1.6 cooled 6 melts of about 100 atoms (starting temperature 3900 to 4300 K) at 85 to 94 K/ps, with its pressure corrected to DFT's, to 45% of their starting temperature, and then to 300 K in a few ps. VASP, in r²SCAN+rVV10 without spin, then relaxed each glass's atoms and volume at 0 K. Springs kept the hot anions from pairing. So fast a quench leaves more disorder than a real glass has, and the composition may really crystallise or unmix.", "cells": 6, "density": {"method": "The volume that VASP's r²SCAN+rVV10 gave after the learned potential's quench.", "known_error": "It was 4% from the measured density (root mean square) in 45 oxide glasses and dense films.", "g_per_cm3": 4.67}, "thermal_conductivity": {"method": "Calculated by the harmonic theory of Allen and Feldman, in r²SCAN+rVV10 without spin, by our plane-wave PAW DFT code. That relaxed each cell's atoms again at its volume, to 0.003 eV/Å, and found its force constants by perturbation theory, at 500 eV and Γ. They were interpolated to 4×4×4 wavevectors, with the long-ranged forces of the Born charges. A mode's diffusivity sums its couplings to the others by the heat flux, and we gave that sum's delta function a Gaussian's standard deviation of 1.1 meV, which is four spacings of the lower half of the modes. The modes have Bose–Einstein statistics, and the structure is frozen at every temperature. Anharmonicity, the long free paths of sound waves, any electrons' heat and a film's interfaces are left out.", "known_error": "It usually reads low, and it failed its check on films. For about 55 bulk oxide glasses at room temperature, it gave a median 0.8 of the measured value, and 0.65 to 1.1 for eight in ten. About a quarter of those were measured as diffusivities, which we multiplied by our own heat capacities. For 19 oxide and nitride films the median was 0.8 too, but that range was 0.5 to 1.6, and it predicted the changes between one laboratory's films no better than assuming none. In–Zn and In–Ga–Zn oxides read 0.45 to 0.75, and no oxide of Hf or Zr could be checked. Other temperatures are nearly unchecked, and the cold values can be much lower still, as Si₃N₄'s was at 100 K.", "numerical_tests": "In tests on three to fourteen oxide cells each, other k-points, a higher cutoff or HSE06 moved the value at 300 K by under 2%. Twice the atoms moved Al₂O₃'s by 2%, and SiO₂'s by −1 ± 8%. VASP's force constants, with our own sum, agreed within 3% in two cells.", "cautions": ["Some of these results are doubtful; see the notes after them."], "at_300_k_w_per_m_k": 0.744, "its_standard_error_over_the_cells": 0.01, "by_cell_at_300_k_w_per_m_k": {"1": 0.763, "2": 0.768, "3": 0.781, "4": 0.742, "5": 0.681, "6": 0.731}, "thermal_diffusivity_at_300_k_mm2_per_s": 0.336, "by_temperature_w_per_m_k": {"100 K": 0.385, "150 K": 0.526, "200 K": 0.624, "250 K": 0.694, "300 K": 0.744, "400 K": 0.808, "500 K": 0.845, "600 K": 0.867}, "notes_on_the_results": {"cautions": ["In cells 2 and 3, some interpolated modes away from Γ are imaginary, and are left out.", "In cell 2, halving or doubling the Gaussian changes the value at 100 K by 11%."]}}, "minimum_thermal_conductivity": {"method": "Cahill and Pohl's formula, for comparison, with the speeds of sound from Voigt's averages of VASP's r²SCAN+rVV10 elastic constants. For those a learned potential proposed how the ions follow a strain.", "known_error": "For about 75 oxides and nitrides, the value at 300 K was a median 1.0 times the measured one, and 0.7 to 1.6 for eight in ten. Such cells' Young's moduli average about a fifth under the measured ones, so the speeds are probably a tenth low.", "longitudinal_and_transverse_speeds_km_per_s": [5.2, 2.7], "at_300_k_w_per_m_k": 0.92, "at_high_temperature_w_per_m_k": 1.0}, "thermodynamics": {"method": "Our harmonic sums over the same r²SCAN+rVV10 modes of our DFT code, at constant volume.", "known_error": "They weren't checked against measurements. They leave out anharmonicity, expansion, the glass transition and the configurational entropy.", "heat_capacity_j_per_g_k": {"100 K": 0.202, "150 K": 0.299, "200 K": 0.374, "250 K": 0.43, "300 K": 0.473, "400 K": 0.531, "500 K": 0.566, "600 K": 0.589}, "vibrational_entropy_at_300_k_j_per_k_and_mole_of_atoms": 19.5, "zero_point_energy_mev_per_atom": 74.1}, "vibrations": {"method": "Our sums over the same harmonic r²SCAN+rVV10 modes and Allen–Feldman diffusivities of our DFT code, with the cells pooled. A participation ratio is 1 where all atoms share a mode's energy equally.", "known_error": "They weren't checked against measurements. In four cells of various glasses, VASP's wavenumbers agreed within about 5 cm⁻¹ (root mean square). So small a cell describes the lowest band poorly, and overstates a localised mode's participation ratio.", "columns": ["per cent of the modes", "their mean diffusivity in mm²/s", "per cent of the conductivity at 300 K", "their mean participation ratio at Γ", "per cent of the infrared intensity at Γ, by the Born charges of every cell"], "by_wavenumber_per_cm": {"0 to 100": [9.7, 0.566, 22.2, 0.19, 1.2], "100 to 200": [17.8, 0.369, 25.7, 0.36, 7.5], "200 to 300": [16.8, 0.31, 18.9, 0.43, 11.5], "300 to 400": [14.2, 0.299, 13.8, 0.38, 13.9], "400 to 500": [11.5, 0.277, 9.0, 0.36, 13.8], "500 to 600": [8.7, 0.253, 5.2, 0.3, 11.5], "600 to 700": [5.2, 0.241, 2.4, 0.19, 11.2], "700 to 800": [4.3, 0.175, 1.2, 0.14, 8.1], "800 to 900": [5.1, 0.115, 0.7, 0.1, 8.8], "900 to 1000": [5.0, 0.157, 0.7, 0.12, 8.7], "1000 to 1100": [1.6, 0.148, 0.2, 0.08, 3.6], "1100 to 1200": [0.1, 0.057, 0.0, 0.02, 0.2]}}, "dielectric_response": {"method": "Perturbation theory in r²SCAN+rVV10 by our DFT code, on a shifted 2×2×2 mesh, with the ions' part from the harmonic modes at Γ. One soft mode can dominate that part in a cell, so these are medians over every cell.", "known_error": "These weren't themselves checked against measurements. In 356 oxide cells both constants were a median 2% above those of a method in VASP, whose static constant erred by about 25% against measured oxides. That one was 1.6 to 1.8 times too high for five of nine films with much La or Zr, and only 0.4 to 0.6 of the four highest measured constants, those of Nb₂O₅, SrTa₂O₆, LaLuO₃ and a bismuth borate.", "electronic_dielectric_constant": 4.0, "static_dielectric_constant": 18.9, "mean_born_charges_e": {"La": 4.23, "O": -2.29, "Si": 3.4, "Ti": 4.49}}, "run_times": ["r²SCAN+rVV10 relaxation, perturbation theory with a field and Allen–Feldman sums in our DFT code, 6 runs (98 to 101 atoms): 519 to 618 s each on 16 vCPUs (AMD EPYC)."]}